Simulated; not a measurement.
{"formula": "YCu2Sn2", "space_group": "P2_1/m", "property": "Bader charges", "method": {"name": "r²SCAN, with Bader's analysis of the density", "program": "our DFT code", "known_error": "In our tests on over 100 crystals, our DFT code's and VASP's mean charges of an element differed by 0.01 e in the median, and by about 0.3 e at most, in perchlorates, where our DFT code's match a calculation with all the electrons."}, "notes": ["Sites are numbered by element in the order of the structure's list, and are given only where an element's atoms differ by 0.05 e or more.", "A Bader charge is not an oxidation state: in a salt it's usually smaller, and in an alloy it also counts how the atoms share the space.", "Our own script averages the atoms' charges, and gives any maximum of the density on a bond between two like atoms of a non-metal or metalloid to those atoms.", "Electrons between the atoms, as in an electride, count as an atom's unless the density has a maximum there.", "The values leave out spin–orbit coupling.", "The remaining notes are on the crystal's structure and ground state.", "r²SCAN puts grey tin, the reference for Sn, about 0.1 eV per atom too far below white tin, the metal (against the real difference in Mehl et al., arXiv:2010.07168). So a metal's formation energy can be about 0.1 eV too high for each Sn atom, as our fit to measured intermetallics also finds, with a wide scatter. That changes its energy above the hull only where elemental Sn is a competing phase."], "values": {"mean_charges_e": {"Y": 1.7, "Cu": -0.52, "Sn": -0.33}, "charges_of_unlike_sites_e": {"Cu1": -0.56, "Cu2": -0.47, "Sn1": -0.42, "Sn2": -0.25}, "mean_basin_volumes_Å3": {"Y": 17.4, "Cu": 16.8, "Sn": 25.0}}, "structure": {"cell": {"a": 4.55, "b": 4.239, "c": 10.492, "beta": 92.53}, "sites": [["Y", "2e", 0.2194, 0.25, 0.2386], ["Cu", "2e", 0.2517, 0.25, 0.6397], ["Cu", "2e", 0.8321, 0.25, 0.9932], ["Sn", "2e", 0.3163, 0.25, 0.8778], ["Sn", "2e", 0.7445, 0.25, 0.5075]], "relaxed_in": "r²SCAN", "starting_structure": "a calculated one from the Alexandria database"}, "ground_state": {"method": "r²SCAN", "program": "our DFT code", "energy_above_hull_meV_per_atom": 41, "magnetic_order": "none"}, "run_times": {"this_property": ["Our DFT code, r²SCAN single point with Bader charges (10 atoms, 432 k-points): 19 s on 16 vCPUs (Intel Xeon)."]}}